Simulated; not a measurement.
{"formula": "C15H12BrFN2O4", "space_group": "P1", "property": "electric field gradients and quadrupole couplings", "method": {"name": "r²SCAN+rVV10", "program": "dft", "known_error": "In our tests on 74 crystals, 83 quadrupole couplings of various elements lay typically 10% from the measured ones, and within 25% four times in five, though small ones can be far off."}, "notes": ["The gradients are for atoms at rest. Vzz is the tensor's principal value of largest size. A coupling is the size of eQVzz/h, for the isotope's tabulated quadrupole moment Q (Stone, IAEA, INDC(NDS)-0833, 2021). A site's number counts its element's sites in the structure's order.", "Our tests had no ²H, and no ¹⁴N in a molecule. Where water or a CH₃, NH₃ or NH₄ group turns, a measured coupling is an average, and can be far smaller.", "The remaining notes are on the crystal's structure and ground state.", "In a crystal of molecules, the gap in r²SCAN+rVV10 was typically 35 to 45% narrower than by G₀W₀ in our tests."], "caution": "Some of these results are doubtful; see the notes after them.", "values": {"sites": {"C1": {"Vzz_1e21_V_per_m2": -1.4, "asymmetry": 0.69}, "C2": {"Vzz_1e21_V_per_m2": 2.51, "asymmetry": 0.2}, "C3": {"Vzz_1e21_V_per_m2": 2.01, "asymmetry": 0.87}, "C4": {"Vzz_1e21_V_per_m2": -3.54, "asymmetry": 0.56}, "C5": {"Vzz_1e21_V_per_m2": 3.18, "asymmetry": 0.08}, "C6": {"Vzz_1e21_V_per_m2": 2.72, "asymmetry": 0.22}, "C7": {"Vzz_1e21_V_per_m2": 3.18, "asymmetry": 0.05}, "C8": {"Vzz_1e21_V_per_m2": 3.01, "asymmetry": 0.16}, "C9": {"Vzz_1e21_V_per_m2": 3.45, "asymmetry": 0.02}, "C10": {"Vzz_1e21_V_per_m2": -1.97, "asymmetry": 0.59}, "C11": {"Vzz_1e21_V_per_m2": -4.16, "asymmetry": 0.94}, "C12": {"Vzz_1e21_V_per_m2": 3.17, "asymmetry": 0.07}, "C13": {"Vzz_1e21_V_per_m2": 2.97, "asymmetry": 0.17}, "C14": {"Vzz_1e21_V_per_m2": 2.9, "asymmetry": 0.02}, "C15": {"Vzz_1e21_V_per_m2": 3.83, "asymmetry": 0.47}, "H1": {"Vzz_1e21_V_per_m2": 2.87, "asymmetry": 0.07, "isotope": "2H", "quadrupole_coupling_size_MHz": 0.198, "highest_NQR_line_MHz": 0.152}, "H2": {"Vzz_1e21_V_per_m2": 2.66, "asymmetry": 0.04, "isotope": "2H", "quadrupole_coupling_size_MHz": 0.184, "highest_NQR_line_MHz": 0.14}, "H3": {"Vzz_1e21_V_per_m2": 2.88, "asymmetry": 0.06, "isotope": "2H", "quadrupole_coupling_size_MHz": 0.199, "highest_NQR_line_MHz": 0.152}, "H4": {"Vzz_1e21_V_per_m2": 2.79, "asymmetry": 0.07, "isotope": "2H", "quadrupole_coupling_size_MHz": 0.193, "highest_NQR_line_MHz": 0.148}, "H5": {"Vzz_1e21_V_per_m2": 2.82, "asymmetry": 0.07, "isotope": "2H", "quadrupole_coupling_size_MHz": 0.195, "highest_NQR_line_MHz": 0.149}, "H6": {"Vzz_1e21_V_per_m2": 2.87, "asymmetry": 0.07, "isotope": "2H", "quadrupole_coupling_size_MHz": 0.198, "highest_NQR_line_MHz": 0.152}, "H7": {"Vzz_1e21_V_per_m2": 2.81, "asymmetry": 0.04, "isotope": "2H", "quadrupole_coupling_size_MHz": 0.194, "highest_NQR_line_MHz": 0.147}, "H8": {"Vzz_1e21_V_per_m2": 2.85, "asymmetry": 0.07, "isotope": "2H", "quadrupole_coupling_size_MHz": 0.197, "highest_NQR_line_MHz": 0.151}, "H9": {"Vzz_1e21_V_per_m2": 2.69, "asymmetry": 0.06, "isotope": "2H", "quadrupole_coupling_size_MHz": 0.186, "highest_NQR_line_MHz": 0.142}, "H10": {"Vzz_1e21_V_per_m2": 2.65, "asymmetry": 0.06, "isotope": "2H", "quadrupole_coupling_size_MHz": 0.183, "highest_NQR_line_MHz": 0.14}, "H11": {"Vzz_1e21_V_per_m2": 2.85, "asymmetry": 0.06, "isotope": "2H", "quadrupole_coupling_size_MHz": 0.197, "highest_NQR_line_MHz": 0.151}, "H12": {"Vzz_1e21_V_per_m2": 2.86, "asymmetry": 0.05, "isotope": "2H", "quadrupole_coupling_size_MHz": 0.198, "highest_NQR_line_MHz": 0.151}, "O1": {"Vzz_1e21_V_per_m2": -21.6, "asymmetry": 0.63, "isotope": "17O", "quadrupole_coupling_size_MHz": 13.4, "highest_NQR_line_MHz": 3.76}, "O2": {"Vzz_1e21_V_per_m2": -23.3, "asymmetry": 0.5, "isotope": "17O", "quadrupole_coupling_size_MHz": 14.4, "highest_NQR_line_MHz": 4.14}, "O3": {"Vzz_1e21_V_per_m2": -22.1, "asymmetry": 0.62, "isotope": "17O", "quadrupole_coupling_size_MHz": 13.7, "highest_NQR_line_MHz": 3.86}, "O4": {"Vzz_1e21_V_per_m2": -22.0, "asymmetry": 0.52, "isotope": "17O", "quadrupole_coupling_size_MHz": 13.6, "highest_NQR_line_MHz": 3.9}, "N1": {"Vzz_1e21_V_per_m2": -2.86, "asymmetry": 0.07, "isotope": "14N", "quadrupole_coupling_size_MHz": 1.42, "highest_NQR_line_MHz": 1.09}, "N2": {"Vzz_1e21_V_per_m2": -2.95, "asymmetry": 0.07, "isotope": "14N", "quadrupole_coupling_size_MHz": 1.46, "highest_NQR_line_MHz": 1.12}, "Br": {"Vzz_1e21_V_per_m2": 74.1, "asymmetry": 0.11, "Vzz_axis": "towards a neighbouring C", "isotope": "79Br", "quadrupole_coupling_size_MHz": 553, "highest_NQR_line_MHz": 277}, "F": {"Vzz_1e21_V_per_m2": 28.3, "asymmetry": 0.06}}}, "structure": {"cell": {"a": 5.571, "b": 7.344, "c": 9.291, "alpha": 108.16, "beta": 100.87, "gamma": 90.57}, "sites": [["C", "1a", 0, 0, 0], ["C", "1a", 0.0042, 0.2395, 0.4304], ["C", "1a", 0.0664, 0.1309, 0.1663], ["C", "1a", 0.2253, 0.3504, 0.4742], ["C", "1a", 0.2837, 0.2485, 0.2135], ["C", "1a", 0.3647, 0.3581, 0.3673], ["C", "1a", 0.4915, 0.9112, 0.476], ["C", "1a", 0.5326, 0.9943, 0.6355], ["C", "1a", 0.6659, 0.8009, 0.407], ["C", "1a", 0.7508, 0.9686, 0.7268], ["C", "1a", 0.7871, 0.0609, 0.8989], ["C", "1a", 0.8848, 0.7783, 0.4978], ["C", "1a", 0.9285, 0.8635, 0.6574], ["C", "1a", 0.9259, 0.13, 0.2757], ["C", "1a", 0.9381, 0.7918, 0.9892], ["H", "1a", 0.101, 0.8447, 0.7254], ["H", "1a", 0.1596, 0.0038, 0.9487], ["H", "1a", 0.3215, 0.9312, 0.4059], ["H", "1a", 0.3925, 0.2547, 0.1297], ["H", "1a", 0.3955, 0.0787, 0.6891], ["H", "1a", 0.5346, 0.4475, 0.403], ["H", "1a", 0.6303, 0.7321, 0.2828], ["H", "1a", 0.755, 0.0415, 0.2424], ["H", "1a", 0.7813, 0.7741, 0.0387], ["H", "1a", 0.9123, 0.6941, 0.8709], ["H", "1a", 0.8965, 0.2351, 0.5152], ["H", "1a", 1.0222, 0.6943, 0.4446], ["O", "1a", 0.0121, 0.3312, 0.8952], ["O", "1a", 0.119, 0.6638, 0.1807], ["O", "1a", 0.3511, 0.7386, 0.0421], ["O", "1a", 0.6821, 0.3856, 0.9898], ["N", "1a", 0.1528, 0.7252, 0.0781], ["N", "1a", 0.8298, 0.2817, 0.9325], ["Br", "1a", 0.3452, 0.4917, 0.6861], ["F", "1a", 0.5743, 0.0393, 0.9471]], "relaxed_in": "r²SCAN+rVV10", "starting_structure": "a measured one from the Crystallography Open Database"}, "ground_state": {"method": "r²SCAN+rVV10", "program": "dft", "energy_above_hull_meV_per_atom": 450, "magnetic_order": "none"}, "notes_on_the_results": {"notes": ["By Löwdin's projections, Br's p orbital along the axis of Vzz holds 1.20 electrons, and the two across it 1.94 each on average. These counts move charge from anions to cations, so they compare only between sites with like neighbours, and to about 0.03 electron. In our tests such counts followed large changes of a gradient, but not always those of about 10%.", "Where the asymmetry is near 1, Vzz's sign and axis say little."]}, "run_times": {"this_property": ["r²SCAN+rVV10 single point with electric field gradients (35 atoms, 120 k-points): 21 s on 16 vCPUs (AMD EPYC).", "r²SCAN+rVV10 single point (35 atoms, 120 k-points): 34 s on 16 vCPUs (AMD EPYC).", "Together these used 15 vCPU-minutes."]}}